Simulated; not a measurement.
{"formula": "HgHF3", "space_group": "P2_1/c", "property": "Bader charges", "method": {"name": "r²SCAN, with Bader's analysis of the density", "program": "our DFT code", "known_error": "In our tests on over 100 crystals, our DFT code's and VASP's mean charges of an element differed by 0.01 e in the median, and by about 0.3 e at most, in perchlorates, where our DFT code's match a calculation with all the electrons."}, "notes": ["Sites are numbered by element in the order of the structure's list, and are given only where an element's atoms differ by 0.05 e or more.", "A Bader charge is not an oxidation state: in a salt it's usually smaller, and in an alloy it also counts how the atoms share the space.", "Our own script averages the atoms' charges, and gives any maximum of the density on a bond between two like atoms of a non-metal or metalloid to those atoms.", "The values leave out spin–orbit coupling.", "The remaining notes are on the crystal's structure and ground state.", "The gap of a halide in r²SCAN is typically 25 to 35% too narrow, by our tests.", "With spin–orbit coupling a gap in r²SCAN is usually too narrow, so it needn't be nearer the real one than the gap without."], "values": {"mean_charges_e": {"Hg": 1.39, "H": 0.74, "F": -0.71}, "charges_of_unlike_sites_e": {"F1": -0.67, "F2": -0.72, "F3": -0.74}, "mean_basin_volumes_Å3": {"Hg": 17.6, "H": 0.8, "F": 14.3}}, "structure": {"cell": {"a": 5.149, "b": 6.258, "c": 8.318, "beta": 112.64}, "sites": [["Hg", "4e", 0.1434, 0.1472, 0.2091], ["H", "4e", 0.2961, 0.5583, 0.0784], ["F", "4e", 0.1273, 0.1535, 0.9341], ["F", "4e", 0.2263, 0.6098, 0.9228], ["F", "4e", 0.3679, 0.5207, 0.2117]], "relaxed_in": "r²SCAN", "starting_structure": "a calculated one from the Alexandria database"}, "ground_state": {"method": "r²SCAN", "program": "our DFT code", "energy_above_hull_meV_per_atom": 23, "magnetic_order": "none"}, "run_times": {"this_property": ["Our DFT code, r²SCAN single point with Bader charges (20 atoms, 144 k-points): 15 s on 16 vCPUs (Intel Xeon)."]}}